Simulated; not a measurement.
{"formula": "CaYInCl6", "space_group": "P-31c", "property": "Bader charges", "method": {"name": "r²SCAN+rVV10, with Bader's analysis of the density", "program": "our DFT code", "known_error": "In our tests on over 100 crystals, our DFT code's and VASP's mean charges of an element differed by 0.01 e in the median, and by about 0.3 e at most, in perchlorates, where our DFT code's match a calculation with all the electrons."}, "notes": ["A Bader charge is not an oxidation state: in a salt it's usually smaller, and in an alloy it also counts how the atoms share the space.", "Our own script averages the atoms' charges, and gives any maximum of the density on a bond between two like atoms of a non-metal or metalloid to those atoms.", "The remaining notes are on the crystal's structure and ground state.", "The gap of a halide in r²SCAN+rVV10 is typically 25 to 35% too narrow, by our tests."], "values": {"mean_charges_e": {"Ca": 1.6, "Y": 2.18, "In": 0.85, "Cl": -0.77}, "mean_basin_volumes_Å3": {"Ca": 13.1, "Y": 14.0, "In": 31.5, "Cl": 35.4}}, "structure": {"cell": {"a": 7.043, "c": 12.914}, "sites": [["Ca", "2c", "1/3", "2/3", 0.25], ["Y", "2d", "2/3", "1/3", 0.25], ["In", "2b", 0, 0, 0], ["Cl", "12i", 0.0091, 0.3783, 0.6331]], "relaxed_in": "r²SCAN+rVV10", "starting_structure": "a calculated one from the Alexandria database"}, "ground_state": {"method": "r²SCAN+rVV10", "program": "our DFT code", "energy_above_hull_meV_per_atom": 33, "magnetic_order": "none"}, "notes_on_the_results": {"notes": ["The basins leave out 2% of the cell, where the density is under 0.001 electrons per bohr³."]}, "run_times": {"this_property": ["Our DFT code, r²SCAN+rVV10 single point with Bader charges (18 atoms, 75 k-points): 40 s on 4 vCPUs (Intel Xeon)."]}}